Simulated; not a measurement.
{"film": "Rh", "face": "Rh(111)", "precursor": "Rh(acac)3", "co_reactants": ["O2", "CH3OH"], "abbreviations": {"Hacac": "acetylacetone (enol), C5H8O2", "acac": "acetylacetonate, C5H7O2"}, "about": "A calculated cycle of thermal atomic layer deposition (ALD), in growth on one face of the film itself, so it says nothing of nucleation on another material. Its values are calculated, and use a measurement only where they say so. The precursor and the process may never have been tried, and volatility wasn't calculated. * marks an adsorbed species, (g) a gas and (s) a solid. Formulas show which atoms are joined, and no multiple bonds.", "caveat": "In rev-vdW-DF2's tests of this slab with Cl, CO and an adatom, a finer k-mesh than the energies' moved an energy of adsorption by up to 0.01 eV (0.6%), a wider cell (where the site was the same) by 0.04 eV (2.1%), and more held layers by 0.06 eV (3.0%), where the percentages are of those energies' mean size. The clean slab has no moment in rev-vdW-DF2, but r²SCAN+rVV10 has a magnetic state that is 3 meV an atom lower, which isn't used.", "series": ["Thermal ALD on Rh(111) with O2 and then CH3OH, in which the metal's precursor changes", "Thermal ALD on Rh(111) from Rh(acac)3, in which the co-reactant changes", "Thermal ALD from Rh(acac)3 and O2 and then CH3OH, in which the film or its face changes"], "conditions": "Rh(acac)3 at 10 Pa for 2 s, then O2 at 100 Pa for 10 s, then CH3OH at 100 Pa for 10 s, each followed by 5 s in vacuum.", "method": {"slab": "The slab was cut from the crystal at rev-vdW-DF2's lattice (a = 3.811 Å), and is 6.6 Å thick, with its lowest 50% of atoms held.", "dft": "Plane-wave PAW DFT in our DFT code. Each adsorbed fragment and each step was calculated alone on a slab about 11 to 14 Å wide. Learned potentials proposed poses and paths, and rev-vdW-DF2 gave the structures and the adsorbates' harmonic vibrations. r²SCAN+rVV10, optB88-vdW and RPBE are single points on those. optB88-vdW is close kin to rev-vdW-DF2, so their agreement shows little. RPBE has no dispersion, and can leave a molecule unbound on those structures, which acts as a false barrier to its landing, so its kinetics means little for bulky precursors. r²SCAN+rVV10 would make this slab a magnet, so for states with a moment it ran without spin, and rev-vdW-DF2's change with spin was added. ", "network": "The steps were listed by rule: the loss of each ligand, the scissions of small fragments, chosen transfers of H and of ligands, and the ways to volatile products. A step outside that list may be faster. A metal complex or silane that any of our cycles doses is taken only in the pose in which it lands, even where a step makes it on the face. Some have a form that is lower by 0.2 to about 2 eV, so such a step can be far too slow. A larger ligand breaks down only by the one or two routes that a rough search with the learned potential PET-MAD found easiest, and takes H in one order. That choice matters: for one Ru precursor, adding other cycles' carbon fragments cut the growth 7 to 600 times, and the precursor's own deposition thousands of times.", "rates": "Harmonic transition-state theory, on the adsorbates' own modes less a saddle's lowest, with those under 50 cm⁻¹ raised to that, and ideal gases with their full entropy. There's no tunnelling, and equivalent paths count once. Diffusion and a molecule's landing in its adsorbed state are assumed to have no barrier. An atom joins or leaves a solid, with no barrier, as a bare adatom. On a flat face a lone one usually lies well above the solid, so the last ligand may leave more easily at a real step or island. A metal atom can also do so with one of the face's O, as at a kink, and in a further run with one halogen. Either can give etching, which may or may not be real. Where DFT's layers of a compound film's own elements, or of Al or Zn, gather into islands, atoms also pass straight between those and the solids, which can speed etching as well as growth, though a step's values are a lone adatom's. Other atoms first have to leave theirs.", "simulation": "Our own mean-field rate equations, with 15 sites a nm² and nothing fitted to measurements, ran from the clean face for up to 100 cycles. Residues can go on building up for thousands, so even a growth that isn't marked as still changing may later fall, or stop. By-products never return, one with a metal, Si or B but no C or H leaves no faster than its vapour pressure in that functional allows (where it isn't also a reactant, and the calculated solids and 100 Pa of O2 can make it up; RPBE's is often many powers of ten above the others', and can give false etching), and the face keeps its structure. In a cycle, residues stay on top and block the face, and a solid that their chemical potentials favour is only noted. The precursor was also run by itself, on the steps that all its cycles on this face share, and once more with its metal's carbides, nitrides, oxides and phosphides free to grow and one atomic layer of the film within reach. Any carbon of its own can also become graphite, with no barrier, in a third such run, and in no other. In those three its own O, and its N except on a nitride, are crowded as its other fragments are. No other solid has a surface of its own, so the model can miss the growth of an oxide that ends a real window. The cycles ended sooner only where they repeated exactly, or were very slow to integrate. Any others are marked as still changing if their deposit varied by over 5% plus 0.005 atoms a nm² in the last 30, unless they swing. A swing's mean can depend on the time steps. Bare foreign adatoms that are under 1e-20 a site name no solid, unless the face also holds islands of them, or bare carbon chains.", "crowding": "A fragment's binding weakens as in DFT's layers of it, or of one with the same two or more atoms other than H, and steeply beyond the densest, which a small cell can make too sharp for a large ligand. Any other, and NH3, is raised by the layer's spreading pressure times its van der Waals footprint, and if it's volatile by at most its binding. Any attraction in DFT's layers is left out, unless single atoms gather into islands. A gas with a calculated vapour pressure counts as volatile above 1e-4 Pa, a sharp switch that can itself start or stop the growth. Only this cycle's own layers lend their curves, so another cycle on this face may crowd the same fragment differently. A molecule that may lie on top of the layer takes almost no room, so one that evaporates slowly can pile up past a layer. A metal complex's saddle is raised as its reactants are, and any other by the mean of its two sides. There are no hydrogen bonds between unlike species, so NH3 and H2O are hindered too much. In 5678 of our rev-vdW-DF2 calculations of a fragment or a saddle in a layer of another, made after this rule was chosen, the mean rise was 0.52 eV, and 0.80 eV by this rule, whose mean error was 0.50 eV (77% of the rises' mean size). 40% of those layers were of O, CO, Cl or F, and 75% on pure metals. A full layer can jam, since a step's products need their whole size in it, which can give a false lack of growth. Growth can be very sensitive to those sizes: making one residue 7% smaller cut one cycle's a hundredfold, and giving fragments that differ only in H their own sizes, in place of one, moved some onsets by over 200 K, in several functionals alike. The model also assumes that H crowds only H, that bare metal atoms crowd only each other, that a co-reactant's own O, N, halogen, Si, B, Al or Zn species crowd only each other (but for O beside a halide or oxide precursor), and that all the rest crowd each other. In DFT's layers those groups do crowd each other. The assumption stands in for a real layer's defects and for reactions on top of it, so the groups' amounts can add up to more than a real face holds. One further run has a single group. Where a layer was calculated in two cells, and its lone fragment binds more strongly in the wider one than in the narrower, that gain is left out, as is any smaller repulsion."}, "checks_against_measurements": ["This model missed our pass mark against published processes (70% of each outcome right, and temperatures within 50 K, better than guessing their median and 75% in order). So did an earlier version, whose cases guided its changes. It ran at its own doses, on flat faces, and is fitted to no case, but wasn't built blind to any. Growth counted, self-limited or not, at any temperature that the paper tried, unless one foreign solid stayed favoured. The figures are rev-vdW-DF2's. Its new cases are too few for a pass. Of 6 processes that grew the metal, it grew it in 3, but all of those are just old cases with one more dose. In 6 that grew an oxide or a nitride, it grew no metal, but nothing else either. For 7 precursors, its temperatures of decomposition were a mean 219 K from the published ones (42% of the absolute temperature; +162 K with its sign), or 120 K (23%; +40 K) if their carbon can become graphite, against 85 K for guessing their median. Many of the published ones are only upper bounds, and one is disputed. On the old cases, which are no test of the changes, it grew the metal in 19 of the 24 that did (RPBE in 4, and rev-vdW-DF2 in 2 if every adsorbate crowds every other), and wrongly in 3 of the 11 that didn't. It was off by 78 K (16%; +58 K) in 18 lowest reported temperatures of growth, against 47 K for guessing, and by 267 K (50%; +255 K) in 8 of decomposition, or 126 K (24%; +37 K) with graphite, against 86 K. Temperatures outside 50 to 650 °C count as those ends, and without graphite 9 of the 15 precursors didn't decompose below 650 °C. Most of the processes that grew the metal burn the ligands of Ru, Rh or Ir, and none confirms the model's growth from a chloride, or of a silicide or an aluminide.", "Against the tabulated enthalpies of 26 whole reactions of 12 precursors (halides, carbonyls and RuO₄), for each molecule of precursor, the mean absolute error was 1.57 eV (47% of the mean size) in rev-vdW-DF2, 1.59 (47%) in r²SCAN+rVV10, 1.94 (57%) in optB88-vdW and 1.76 (52%) in RPBE. Every one was too far uphill in every method, so the methods' spread doesn't show this error. VASP repeated three of them in all but RPBE, and was a further 0.05 to 0.36 eV uphill (2% to 13% of the error). In rev-vdW-DF2, 93 differences between them of over 0.3 eV (5.1 on average) were 15% off, and 95% had the right sign. So rev-vdW-DF2 missed our pass mark (0.5 eV and 15%). For 3 that burn two precursors' ligands, the mean absolute error was 5.53 eV (8.9% of the mean size) in rev-vdW-DF2, 4.46 (7.1%) in r²SCAN+rVV10, 5.67 (9.1%) in optB88-vdW and 4.88 (7.8%) in RPBE. So rev-vdW-DF2 missed our pass mark (the same).", "Against 15 barriers of small molecules on Ru, Rh, Ir and NiAl, derived from measurements (three are those of functionals that match molecular beams, one of them RPBE), the mean absolute error was 0.41 eV (46% of the mean size) in rev-vdW-DF2, 0.50 (55%) in r²SCAN+rVV10, 0.35 (39%) in optB88-vdW and 0.16 (18%) in RPBE. On average rev-vdW-DF2 put the 7 from the gas 0.56 eV (77%) too low, the 5 splittings on the surface 0.29 eV (31%) too low and the 3 recombinations 0.28 eV (22%) too high. In rev-vdW-DF2, 29 differences between them of over 0.2 eV (0.87 on average) were 58% off, and 86% had the right sign. So rev-vdW-DF2 missed our pass mark (0.2 eV and 25%, with differences under 50% off and 85% right in sign). RPBE met it. Trends between faces are barely tested. No measured case had a halogen, a precursor or a large ligand, or was on Mo or a silicide.", "Against 9 binding energies of H, O and small molecules on Ru, Rh and Ir, derived from measurements, the mean absolute error was 0.33 eV (29% of the mean size) in rev-vdW-DF2, 0.49 (43%) in r²SCAN+rVV10, 0.33 (29%) in optB88-vdW and 0.29 (25%) in RPBE. In rev-vdW-DF2, all of them were too strong. RPBE's error is mostly that of NH₃ and two alkanes, which it binds too weakly or not at all. In rev-vdW-DF2, 7 differences between them of over 0.2 eV (0.61 on average) were 25% off, and 100% had the right sign. So rev-vdW-DF2 missed our pass mark (0.2 eV and 25%, with differences under 50% off and 85% right in sign). Trends between faces are barely tested. No measured case had a halogen, a precursor or a large ligand, or was on Mo or a compound."], "this_network": {"fragments": 64, "steps": {"with a saddle": 122, "with an estimated top": 4, "left out for want of a value": 2}, "layers": 11, "left_out": ["Rh(acac)3* + O* → Rh(acac)2* + CH3C(O)2CHC(CH3)O*", "CH2* + O* → CH* + OH*"]}, "how_steps_are_given": "Each functional's list is the reaction energy and the barrier (electronic, in eV), and log10 of the rate constant per second at 200, 300 and 400 °C. All are for the bare face, and count from reactants that lie apart, so crowding changes them. A rate is the constant times each reactant's coverage, and a landing's is for one site at its dose's pressure. The bonds and the prefactor are rev-vdW-DF2's, and the prefactor goes with the electronic barrier at 300 °C. The lists of fastest steps rank only scissions, chosen transfers and desorption, and not additions or most other reverse steps, which may be faster.", "cycle": {"simulation": "rev-vdW-DF2's at 325 °C", "outcome": "self-limited growth", "its last cycle's balance for each Rh atom, to two figures, without traces but with side reactions, which an endless supply of gas can make huge": "Rh(acac)3(g) + 340 CH3OH(g) + 20 O2(g) → Rh(s) + 22 CO2(g) + 0.21 HCHO(g) + 330 CO(g) + 680 H2(g) + 9.7 H2O(g)", "route": "One closed route along that cycle's net flows, for one unit of Rh. Others run beside it, so its net reaction needn't be the balance. On balance this route takes up no CH3OH.", "net": {"reaction": "Rh(acac)3(g) + 9 O2(g) → Rh(s) + 9 CO2(g) + 6 CO(g) + 21/2 H2(g)", "electronic energy, and free energy at 200, 300 and 400 °C with each gas at 1 bar, in eV": {"rev-vdW-DF2": [-26.01, -38.12, -40.17, -42.25], "r²SCAN+rVV10": [-24.01, -36.11, -38.17, -40.24], "optB88-vdW": [-26.42, -38.53, -40.58, -42.66], "RPBE": [-27.67, -39.77, -41.83, -43.9]}, "agreement": "The functionals agree on the sign at 300 °C, where they differ by up to 3.66 eV, or 9% of its mean size.", "by_other_methods": {"about": "Enthalpy at 298 K, partly from measurement. The gases and the solid's free atoms are in each method, in Gaussians, with rev-vdW-DF2's vibrations. The atoms condense by their elements' measured enthalpies of sublimation (CRC Handbook, 2000), and a compound forms from its elements in rev-vdW-DF2. It has no spin–orbit coupling, whose lowering of a heavy atom would put deposition further downhill. No rate or simulation uses it. Against the tabulated enthalpies of 12 reductions of gaseous halides and oxides by H₂, the mean absolute error was 0.46 eV (20% of the mean size) in ωB97M-V, 0.55 (23%) in ωB97M(2) and 0.35 (15%) in CCSD(T). So ωB97M-V missed our pass mark (0.5 eV and 15%). On the 26 reactions by which the slabs' methods were checked, the mean absolute error was 0.72 eV (21% of the mean size) in ωB97M-V, 0.85 (25%) in ωB97M(2) and 0.32 (9.4%) in CCSD(T). On the 3 that burn ligands, the mean absolute error was 1.68 eV (2.7% of the mean size) in ωB97M-V, 1.68 (2.7%) in ωB97M(2) and 0.32 (2.1%) in CCSD(T) (on the 1 that gave a value). No scored case had Rh or Ir.", "enthalpy_at_25_°C_eV": {"ωB97M-V": -31.22, "ωB97M(2)": -31.4}}}, "doses": [{"dose": "Rh(acac)3", "sum": "Rh(acac)3(g) → Rh(s) + 6 CO(g) + 21/2 H2(g) + 9 C*", "steps": [{"step": "Rh(acac)3(g) → Rh(acac)3*", "rev-vdW-DF2": [-2.44, 0.0, 3.6, 3.6, 3.5], "r²SCAN+rVV10": [-3.27, 0.0, 3.6, 3.6, 3.5], "optB88-vdW": [-2.52, 0.0, 3.6, 3.6, 3.5], "RPBE": [1.55, 1.55, -21.9, -19.1, -17.1]}, {"step": "Rh(acac)3* → Rh(CH3C(O)CHC(CH2)O)(acac)2* + H*", "rev-vdW-DF2": [-1.2, 0.39, 10.1, 10.6, 10.9], "r²SCAN+rVV10": [-1.55, 0.33, 10.7, 11.1, 11.4], "optB88-vdW": [-1.04, 0.5, 8.9, 9.6, 10.1], "RPBE": [0.23, 0.5, 8.9, 9.6, 10.1], "bonds_at_the_saddle": "C–H 1.39 Å", "log10_prefactor": 14.0}, {"step": "Rh(CH3C(O)CHC(CH2)O)(acac)2* → Rh(acac)2* + CH3C(O)CHC(CH2)O*", "rev-vdW-DF2": [-0.39, 0.96, 4.5, 6.2, 7.5], "r²SCAN+rVV10": [-0.4, 1.09, 3.1, 5.1, 6.5], "optB88-vdW": [-0.33, 0.92, 5.0, 6.6, 7.8], "RPBE": [-0.82, 0.56, 8.7, 9.8, 10.5], "bonds_at_the_saddle": "Rh–O 2.72 Å", "log10_prefactor": 14.7}, {"step": "Rh(acac)2* → Rh(CH3C(O)CHC(CH2)O)(acac)* + H*", "rev-vdW-DF2": [-0.42, 0.42, 10.5, 11.1, 11.5], "r²SCAN+rVV10": [-0.53, 0.39, 10.7, 11.3, 11.7], "optB88-vdW": [-0.36, 0.47, 9.9, 10.6, 11.1], "RPBE": [-0.28, 0.41, 10.6, 11.2, 11.6], "bonds_at_the_saddle": "C–H 1.41 Å", "log10_prefactor": 14.8}, {"step": "Rh(CH3C(O)CHC(CH2)O)(acac)* → Rh(acac)* + CH3C(O)CHC(CH2)O*", "note": "Its top is the highest of several saddles.", "rev-vdW-DF2": [0.93, 1.29, 0.2, 2.7, 4.3], "r²SCAN+rVV10": [1.1, 1.36, -0.5, 2.1, 3.8], "optB88-vdW": [0.89, 1.26, 0.6, 2.9, 4.6], "RPBE": [0.27, 1.07, 2.7, 4.7, 6.0], "bonds_at_the_saddle": "Rh–O 2.47 Å", "log10_prefactor": 14.0}, {"step": "Rh(acac)* → Rh(CH3C(O)CHC(CH2)O)* + H*", "rev-vdW-DF2": [-0.53, 0.35, 9.9, 10.3, 10.6], "r²SCAN+rVV10": [-0.7, 0.29, 10.5, 10.8, 11.0], "optB88-vdW": [-0.42, 0.46, 8.8, 9.4, 9.8], "RPBE": [-0.15, 0.61, 7.1, 8.0, 8.7], "bonds_at_the_saddle": "C–H 1.40 Å", "log10_prefactor": 13.4}, {"step": "Rh(CH3C(O)CHC(CH2)O)* → Rh* + CH3C(O)CHC(CH2)O*", "rev-vdW-DF2": [0.39, 0.71, 5.3, 6.6, 7.6], "r²SCAN+rVV10": [0.37, 0.68, 5.6, 6.9, 7.8], "optB88-vdW": [0.41, 0.71, 5.3, 6.6, 7.6], "RPBE": [0.4, 0.77, 4.7, 6.2, 7.2], "bonds_at_the_saddle": "Rh–O 2.38 Å", "log10_prefactor": 12.9}, {"step": "CH3C(O)CHC(CH2)O* → CH2C(O)CHC(CH2)O* + H*", "times": "3", "rev-vdW-DF2": [-0.4, 0.26, 10.7, 10.9, 11.1], "r²SCAN+rVV10": [-0.52, 0.2, 11.3, 11.4, 11.6], "optB88-vdW": [-0.29, 0.39, 9.3, 9.8, 10.2], "RPBE": [-0.12, 0.52, 7.9, 8.7, 9.2], "bonds_at_the_saddle": "C–H 1.44 Å", "log10_prefactor": 13.2}, {"step": "CH2C(O)CHC(CH2)O* → CH2C(O)CHC(CH)O* + H*", "times": "3", "rev-vdW-DF2": [0.54, 1.13, 3.2, 5.1, 6.4], "r²SCAN+rVV10": [0.63, 1.24, 2.0, 4.1, 5.5], "optB88-vdW": [0.62, 1.2, 2.4, 4.4, 5.8], "RPBE": [0.38, 0.99, 4.7, 6.3, 7.4], "bonds_at_the_saddle": "C–H 1.58 Å", "log10_prefactor": 15.0}, {"step": "CH2C(O)CHC(CH)O* → CH2C(O)CHCO* + CH*", "times": "3", "rev-vdW-DF2": [-0.68, 0.52, 7.8, 8.7, 9.4], "r²SCAN+rVV10": [-0.86, 0.52, 7.8, 8.7, 9.4], "optB88-vdW": [-0.59, 0.6, 7.0, 8.1, 8.8], "RPBE": [-0.45, 0.65, 6.4, 7.6, 8.4], "bonds_at_the_saddle": "C–C 1.82 Å", "log10_prefactor": 13.3}, {"step": "CH2C(O)CHCO* → CH2C(CH)O* + CO*", "times": "3", "rev-vdW-DF2": [-0.26, 0.82, 5.4, 6.9, 7.9], "r²SCAN+rVV10": [-0.28, 0.91, 4.4, 6.1, 7.3], "optB88-vdW": [-0.23, 0.81, 5.5, 7.0, 8.0], "RPBE": [-0.44, 0.6, 7.7, 8.8, 9.6], "bonds_at_the_saddle": "C–C 1.83 Å", "log10_prefactor": 14.1}, {"step": "CH2C(CH)O* → CH2C(C)O* + H*", "times": "3", "rev-vdW-DF2": [-0.1, 0.45, 10.3, 10.9, 11.4], "r²SCAN+rVV10": [-0.17, 0.56, 9.1, 10.0, 10.6], "optB88-vdW": [-0.02, 0.47, 10.1, 10.8, 11.3], "RPBE": [-0.04, 0.23, 12.6, 12.9, 13.1], "bonds_at_the_saddle": "C–H 1.55 Å", "log10_prefactor": 14.9}, {"step": "CH2C(C)O* → CH2CO* + C*", "times": "3", "rev-vdW-DF2": [-0.29, 0.55, 8.4, 9.3, 10.0], "r²SCAN+rVV10": [-0.39, 0.65, 7.3, 8.5, 9.3], "optB88-vdW": [-0.27, 0.54, 8.5, 9.4, 10.1], "RPBE": [-0.27, 0.39, 10.1, 10.8, 11.2], "bonds_at_the_saddle": "C–C 1.99 Å", "log10_prefactor": 14.2}, {"step": "CH2CO* → CHCO* + H*", "times": "3", "rev-vdW-DF2": [-0.17, 0.5, 9.6, 10.3, 10.8], "r²SCAN+rVV10": [-0.14, 0.56, 8.9, 9.7, 10.3], "optB88-vdW": [-0.12, 0.55, 9.0, 9.8, 10.4], "RPBE": [-0.26, 0.4, 10.6, 11.2, 11.6], "bonds_at_the_saddle": "C–H 1.54 Å", "log10_prefactor": 14.7}, {"step": "CHCO* → CO* + CH*", "times": "3", "rev-vdW-DF2": [-1.19, 0.24, 11.0, 11.4, 11.7], "r²SCAN+rVV10": [-1.33, 0.2, 11.4, 11.8, 12.0], "optB88-vdW": [-1.13, 0.32, 10.1, 10.7, 11.0], "RPBE": [-1.11, 0.31, 10.2, 10.8, 11.1], "bonds_at_the_saddle": "C–C 1.59 Å", "log10_prefactor": 13.5}, {"step": "CO* → CO(g)", "times": "6", "rev-vdW-DF2": [2.1, 2.1, -5.7, -1.9, 0.7], "r²SCAN+rVV10": [2.3, 2.3, -7.8, -3.7, -0.8], "optB88-vdW": [2.0, 2.0, -4.6, -1.0, 1.5], "RPBE": [1.58, 1.58, -0.2, 2.7, 4.6], "log10_prefactor": 16.6}, {"step": "CH* → C* + H*", "times": "6", "rev-vdW-DF2": [0.28, 1.03, 3.5, 5.2, 6.4], "r²SCAN+rVV10": [0.17, 0.98, 3.9, 5.6, 6.8], "optB88-vdW": [0.35, 1.09, 2.8, 4.6, 5.9], "RPBE": [0.37, 1.1, 2.7, 4.5, 5.9], "bonds_at_the_saddle": "C–H 1.61 Å", "log10_prefactor": 14.2}, {"step": "2 H* → H2*, with no saddle by assumption", "times": "21/2", "note": "Many starts of H2* fell apart as they relaxed on the learned potential PET-MAD, so the simulation lets it split and rejoin with no saddle, beside any path that has one. DFT didn't test that.", "reaction_energy_eV": {"rev-vdW-DF2": 0.57, "r²SCAN+rVV10": 0.62, "optB88-vdW": 0.53, "RPBE": 0.53}}, {"step": "H2* → H2(g)", "times": "21/2", "rev-vdW-DF2": [0.47, 0.47, 9.4, 10.2, 10.7], "r²SCAN+rVV10": [0.65, 0.65, 7.4, 8.6, 9.3], "optB88-vdW": [0.39, 0.39, 10.3, 10.9, 11.3], "RPBE": [0.22, 0.22, 12.0, 12.3, 12.6], "log10_prefactor": 14.3}, {"step": "Rh* → Rh(s)", "reaction_energy_eV": {"rev-vdW-DF2": -1.55, "r²SCAN+rVV10": -1.62, "optB88-vdW": -1.47, "RPBE": -1.36}}]}, {"dose": "O2", "sum": "9 O2(g) + 9 C* → 9 CO2(g)", "steps": [{"step": "O2(g) → O2*", "times": "9", "rev-vdW-DF2": [-1.7, 0.0, 5.2, 5.1, 5.1], "r²SCAN+rVV10": [-1.71, 0.0, 5.2, 5.1, 5.1], "optB88-vdW": [-1.73, 0.0, 5.2, 5.1, 5.1], "RPBE": [-0.92, 0.0, 5.2, 5.1, 5.1]}, {"step": "O2* → 2 O*", "times": "9", "rev-vdW-DF2": [-2.72, 0.09, 12.3, 12.4, 12.5], "r²SCAN+rVV10": [-2.93, 0.15, 11.6, 11.9, 12.0], "optB88-vdW": [-2.72, 0.08, 12.4, 12.5, 12.6], "RPBE": [-2.58, 0.11, 12.0, 12.2, 12.3], "bonds_at_the_saddle": "O–O 1.65 Å", "log10_prefactor": 13.2}, {"step": "C* + O* → CO*", "times": "9", "rev-vdW-DF2": [-0.96, 1.84, -6.1, -2.7, -0.3], "r²SCAN+rVV10": [-0.79, 2.03, -8.2, -4.4, -1.8], "optB88-vdW": [-1.0, 1.84, -6.1, -2.7, -0.3], "RPBE": [-1.24, 1.8, -5.7, -2.4, 0.0], "bonds_at_the_saddle": "C–O 1.86 Å", "log10_prefactor": 13.5}, {"step": "CO* + O* → CO2*", "times": "9", "rev-vdW-DF2": [0.95, 1.43, -2.1, 0.6, 2.5], "r²SCAN+rVV10": [1.12, 1.54, -3.2, -0.3, 1.7], "optB88-vdW": [0.86, 1.39, -1.6, 1.0, 2.9], "RPBE": [0.38, 1.36, -1.2, 1.3, 3.1], "bonds_at_the_saddle": "O–C 1.78 Å", "log10_prefactor": 13.2}, {"step": "CO2* → CO2(g)", "times": "9", "rev-vdW-DF2": [0.17, 0.17, 12.3, 12.4, 12.5], "r²SCAN+rVV10": [0.27, 0.27, 11.3, 11.6, 11.8], "optB88-vdW": [0.23, 0.23, 11.7, 11.9, 12.1], "RPBE": [-0.11, 0.0, 13.0, 13.1, 13.1], "log10_prefactor": 14.0}]}]}, "competing_reactions": {"fastest_steps_of_each_reactant_and_ligand": {"Rh(acac)3*": [{"step": "Rh(acac)3* → Rh(CH3C(O)CHC(CH2)O)(acac)2* + H*", "values": "as above"}, {"step": "Rh(acac)3* → Rh(acac)2* + acac*", "note": "Its top isn't a converged saddle, but is held where a learned potential's was.", "rev-vdW-DF2": [-1.3, 0.82, 5.0, 6.5, 7.5], "r²SCAN+rVV10": [-1.54, 0.94, 3.7, 5.4, 6.6], "optB88-vdW": [-1.12, 0.77, 5.5, 6.9, 7.9], "RPBE": [-0.33, 0.83, 4.8, 6.4, 7.4], "log10_prefactor": 13.7}, {"step": "Rh(acac)3* + O* → Rh(CH3C(O)CHC(CH2)O)(acac)2* + OH*", "rev-vdW-DF2": [-0.91, 1.03, 3.2, 4.9, 6.2], "r²SCAN+rVV10": [-1.26, 1.04, 3.1, 4.8, 6.1], "optB88-vdW": [-0.79, 1.04, 3.2, 4.9, 6.1], "RPBE": [0.53, 0.99, 3.7, 5.3, 6.5], "bonds_at_the_saddle": "C–H 1.39 Å, H–O 1.19 Å", "log10_prefactor": 14.0}, {"step": "Rh(acac)3* → Rh(acac)3(g)", "rev-vdW-DF2": [2.44, 2.44, -4.0, 0.6, 3.9], "r²SCAN+rVV10": [3.27, 3.27, -12.9, -6.7, -2.4], "optB88-vdW": [2.52, 2.52, -4.8, 0.0, 3.3], "RPBE": [-1.55, 0.0, 13.0, 13.1, 13.1], "log10_prefactor": 22.1}], "O2*": [{"step": "O2* → 2 O*", "values": "as above"}, {"step": "O2* → O2(g)", "rev-vdW-DF2": [1.7, 1.7, -1.0, 2.1, 4.2], "r²SCAN+rVV10": [1.71, 1.71, -1.1, 2.0, 4.1], "optB88-vdW": [1.73, 1.73, -1.3, 1.8, 3.9], "RPBE": [0.92, 0.92, 7.3, 8.9, 10.0], "log10_prefactor": 17.0}], "CH3OH*": [{"step": "CH3OH* → CH3OH(g)", "rev-vdW-DF2": [0.66, 0.66, 9.6, 10.7, 11.4], "r²SCAN+rVV10": [0.82, 0.82, 7.9, 9.2, 10.1], "optB88-vdW": [0.7, 0.7, 9.2, 10.3, 11.1], "RPBE": [0.03, 0.03, 13.0, 13.1, 13.1], "log10_prefactor": 16.5}, {"step": "acac* + CH3OH* → Hacac* + CH3O*", "rev-vdW-DF2": [-0.09, 0.21, 9.6, 9.9, 10.1], "r²SCAN+rVV10": [-0.12, 0.2, 9.8, 10.0, 10.2], "optB88-vdW": [-0.05, 0.22, 9.6, 9.8, 10.0], "RPBE": [0.11, 0.47, 6.9, 7.6, 8.1], "bonds_at_the_saddle": "O–H 1.90 Å, O–H 1.01 Å", "log10_prefactor": 11.8}, {"step": "CH3OH* → CH2OH* + H*", "rev-vdW-DF2": [-0.13, 0.68, 6.4, 7.4, 8.1], "r²SCAN+rVV10": [-0.22, 0.65, 6.8, 7.7, 8.4], "optB88-vdW": [-0.04, 0.79, 5.2, 6.4, 7.3], "RPBE": [0.12, 0.89, 4.1, 5.5, 6.5], "bonds_at_the_saddle": "C–H 1.47 Å", "log10_prefactor": 13.4}], "acac*": [{"step": "acac* → CH3C(O)CHC(CH2)O* + H*", "rev-vdW-DF2": [-0.29, 0.39, 10.5, 11.1, 11.4], "r²SCAN+rVV10": [-0.41, 0.32, 11.2, 11.6, 11.9], "optB88-vdW": [-0.25, 0.46, 9.8, 10.4, 10.9], "RPBE": [-0.26, 0.43, 10.1, 10.7, 11.2], "bonds_at_the_saddle": "C–H 1.42 Å", "log10_prefactor": 14.5}, {"step": "acac* + CH3OH* → Hacac* + CH3O*", "values": "as above"}, {"step": "acac* + O* → CH3C(O)CHC(CH2)O* + OH*", "rev-vdW-DF2": [0.0, 1.11, 3.2, 5.0, 6.3], "r²SCAN+rVV10": [-0.12, 1.1, 3.3, 5.1, 6.4], "optB88-vdW": [0.01, 1.17, 2.5, 4.4, 5.8], "RPBE": [0.04, 1.17, 2.6, 4.5, 5.9], "bonds_at_the_saddle": "C–H 1.43 Å, H–O 1.35 Å", "log10_prefactor": 14.8}]}, "the_precursor_alone": {"about": "One dose and purge of the precursor on the clean face at 400 °C, in rev-vdW-DF2's simulation.", "gases_given_off_less_taken_up_per_nm2": {"H2(g)": 6.1, "CO(g)": 3.5, "Rh(acac)3(g)": -0.58}, "left_on_each_nm2": {"C*": 4.0, "C2*": 0.59}, "one_of_its_routes": "Rh(acac)3(g) → Rh(s) + 6 CO(g) + 21/2 H2(g) + 9 C*", "steps": [{"step": "Rh(acac)3(g) → Rh(acac)3*", "values": "as above"}, {"step": "Rh(acac)3* → Rh(CH3C(O)CHC(CH2)O)(acac)2* + H*", "values": "as above"}, {"step": "Rh(CH3C(O)CHC(CH2)O)(acac)2* → Rh(acac)2* + CH3C(O)CHC(CH2)O*", "values": "as above"}, {"step": "Rh(acac)2* → Rh(CH3C(O)CHC(CH2)O)(acac)* + H*", "values": "as above"}, {"step": "Rh(CH3C(O)CHC(CH2)O)(acac)* → Rh(acac)* + CH3C(O)CHC(CH2)O*", "values": "as above"}, {"step": "Rh(acac)* → Rh(CH3C(O)CHC(CH2)O)* + H*", "values": "as above"}, {"step": "Rh(CH3C(O)CHC(CH2)O)* → Rh* + CH3C(O)CHC(CH2)O*", "values": "as above"}, {"step": "CH3C(O)CHC(CH2)O* → CH2C(O)CHC(CH2)O* + H*", "times": "3", "values": "as above"}, {"step": "CH2C(O)CHC(CH2)O* → CH2C(O)CHC(CH)O* + H*", "times": "3", "values": "as above"}, {"step": "CH2C(O)CHC(CH)O* → CH2C(O)CHCO* + CH*", "times": "3", "values": "as above"}, {"step": "CH2C(O)CHCO* → CH2C(CH)O* + CO*", "times": "3", "values": "as above"}, {"step": "CH2C(CH)O* → CH2C(C)O* + H*", "times": "3", "values": "as above"}, {"step": "CH2C(C)O* → CH2CO* + C*", "times": "3", "values": "as above"}, {"step": "CH2CO* → CHCO* + H*", "times": "3", "values": "as above"}, {"step": "CHCO* → CO* + CH*", "times": "3", "values": "as above"}, {"step": "CO* → CO(g)", "times": "6", "values": "as above"}, {"step": "CH* → C* + H*", "times": "6", "values": "as above"}, {"step": "2 H* → H2*, with no saddle by assumption", "times": "21/2", "values": "as above"}, {"step": "H2* → H2(g)", "times": "21/2", "values": "as above"}, {"step": "Rh* → Rh(s)", "values": "as above"}]}, "by_thermodynamics": {"about": "Each reactant's most favourable overall reaction by itself or with the film, whatever its rate, among the calculated solids and this network's gases, by rev-vdW-DF2's free energy at 300 °C.", "Rh(acac)3": {"reaction": "Rh(acac)3(g) → Rh(s) + 27/4 C(s) + 3 CO2(g) + 21/4 CH4(g)", "electronic energy, and free energy at 200, 300 and 400 °C with each gas at 1 bar, in eV": {"rev-vdW-DF2": [-4.12, -9.22, -10.18, -11.11], "r²SCAN+rVV10": [-3.84, -8.94, -9.89, -10.83], "optB88-vdW": [-4.01, -9.11, -10.07, -11.0], "RPBE": [-4.95, -10.05, -11.01, -11.94]}, "agreement": "The functionals agree on the sign at 300 °C, where they differ by up to 1.12 eV, or 11% of its mean size."}, "O2": {"reaction": "Rh(s) + O2(g) → RhO2(s)", "electronic energy, and free energy at 200, 300 and 400 °C with each gas at 1 bar, in eV": {"rev-vdW-DF2": [-2.83, -1.84, -1.65, -1.45], "r²SCAN+rVV10": [-3.03, -2.04, -1.85, -1.66], "optB88-vdW": [-3.05, -2.07, -1.87, -1.68], "RPBE": [-1.83, -0.85, -0.65, -0.46]}, "agreement": "The functionals agree on the sign at 300 °C, where they differ by up to 1.22 eV, or 81% of its mean size."}, "CH3OH": {"reaction": "CH3OH(g) → 1/4 CO2(g) + 3/4 CH4(g) + 1/2 H2O(g)", "electronic energy, and free energy at 200, 300 and 400 °C with each gas at 1 bar, in eV": {"rev-vdW-DF2": [-0.68, -0.99, -1.04, -1.09], "r²SCAN+rVV10": [-0.7, -1.01, -1.06, -1.11], "optB88-vdW": [-0.68, -0.99, -1.04, -1.1], "RPBE": [-0.78, -1.09, -1.15, -1.2]}, "agreement": "The functionals agree on the sign at 300 °C, where they differ by up to 0.11 eV, or 10% of its mean size."}}, "decomposition_in_the_gas": {"method": "Single points in Gaussian bases in our DFT code, on PBE0-D3(BJ) structures, for the single steps that a search with the learned potential OrbMol-v2 found likeliest. Saddles have transition-state theory's rates, and bonds that break without one a ceiling, from rejoining at every collision. The rates are for 10 Pa of the vapour in 100 Pa of N2, and are forward ones alone, so less is lost where the products rejoin. Surfaces, chains and routes of several steps aren't counted, and can be far faster. Against 5 measured rates of silanes' and aluminium alkyls' eliminations at high pressure, the rates were off by a mean factor of 18.1 in ωB97M-V, 19.8 in PBE0-D3(BJ) and 86.0 in r²SCAN-D4. As free-energy barriers, in ωB97M-V, 8 differences between them of over 0.2 eV (0.68 on average) were 29% off, and 100% had the right sign. So ωB97M-V missed our pass mark (tenfold, with differences under 50% off and 85% right in sign). No transition metal's rate was checked, nor the slowing at low pressure. These rates aren't in the simulation.", "Rh(acac)3": {"fastest_at_400_°C": "Rh(acac)3 → Rh(acac)2 + acac", "log10 of a ceiling on the calculated channels' forward rate per second at 200, 300 and 400 °C": {"ωB97M-V": [-8.3, -3.0, 0.8], "PBE0-D3(BJ)": [-8.3, -2.9, 0.8], "r²SCAN-D4": [-11.1, -5.8, -1.7], "ωB97M(2)": [-11.8, -5.9, -1.7]}}, "O2": {"fastest_at_400_°C": "O2 → 2 O", "log10 of a ceiling on the calculated channels' forward rate per second at 200, 300 and 400 °C": {"ωB97M-V": [-48.3, -38.7, -32.0], "PBE0-D3(BJ)": [-49.1, -39.4, -32.5], "r²SCAN-D4": [-51.4, -41.2, -34.1], "ωB97M(2)": [-47.9, -38.4, -31.7], "CCSD(T)": [-45.8, -36.6, -30.2]}}, "CH3OH": {"fastest_at_400_°C": "CH3OH → CH3 + OH", "log10 of a ceiling on the calculated channels' forward rate per second at 200, 300 and 400 °C": {"ωB97M-V": [-27.2, -20.1, -15.0], "PBE0-D3(BJ)": [-26.3, -19.3, -14.4], "r²SCAN-D4": [-24.5, -17.9, -13.2], "ωB97M(2)": [-27.5, -20.3, -15.2], "CCSD(T)": [-26.8, -19.7, -14.8]}}}}, "simulated_growth": {"about": "Simulated every 25 °C. Growth is the metal's atoms a nm² in the last cycle, and counts from 0.15. It's unlimited, as in chemical vapour deposition, if it's over 30 or if a dose of the precursor by itself still deposits over a quarter as much after 200 to 1,900 s of it, on the shared steps, which lack any traps or routes that this cycle's add. That deposit may then still be changing, by tenfold or more. What one reactant deposits otherwise is named at about that share, and etching is a net loss of the metal. Such rates assume an endless supply of gas. Self-limited growth needn't be saturated, since the cycle may clear the residues that stop a reactant by itself. A window is where growth is self-limited, the metal's share of the deposit is within 9 at.% of the film's, the precursor doesn't go on depositing with its residues, and no foreign solid is named. One is named only if it's favoured at the end of every dose (in unlimited growth, of the precursor's), among the elements and the incomplete set of compounds, nearly all binary, that were calculated. The face also has to hold over one atom a nm² of each of its foreign elements, even if only in whole ligands, so a solid may be favoured within a window too. Of several, the one that gains most for each of its atoms is named, though another may be more stable. All four functionals put every checked deposition from a halide, a carbonyl or RuO4 too far uphill, by about half of its enthalpy's mean size, so a lack of growth, or etching, may be false even where they agree.", "doubt": "The precursor's carbon has no sink in the model's main runs, so any that stays shuts the face, and limits the growth by assumption. A lack of deposition by the precursor alone, or a window's upper end, is therefore no sign that it's stable. In the other limit, if its carbon can also become graphite with no barrier, which may be too easy, the precursor alone first goes on depositing at 225 °C in rev-vdW-DF2. Only bare C atoms and chains become graphite, so any other fragments can jam the face, and delay that by over 100 K. RhO2 leaves as fast as its vapour pressure in the model allows at 350 to 400 °C in RPBE. That rate is an upper bound, and the pressure can be several powers of ten off, so any etching, onset or end of growth there is unsure. Up to 400 °C the film is etched as RhO2 in only some functionals (375 to 400 °C in RPBE), so that may be their error. At 375 °C that gas's vapour pressure is about 1e-17 Pa in rev-vdW-DF2, 1e-23 Pa in r²SCAN+rVV10, 1e-18 Pa in optB88-vdW and 1e-5 Pa in RPBE. Whether rev-vdW-DF2 has a window rests on which adsorbates are assumed to crowd each other.", "rev-vdW-DF2": {"outcomes": {"50 to 125 °C": "no growth of Rh, with solid C favoured", "150 to 200 °C": "no growth of Rh", "225 to 650 °C": "self-limited growth"}, "°C": [100, 150, 200, 250, 300, 350, 400], "Rh in a cycle": [0.011, 0.015, 0.073, 0.44, 0.66, 0.62, 0.56], "Rh from the precursor alone, with no sink for its carbon": [0, 0, 0, 0, 0, 0, 0], "Rh from the precursor alone, if its residues can form solids, and its carbon graphite, with no barrier": [0, 0, 0.063, 1.3, 15, 120, 770], "C left in broken ligands by its first dose": [8.2, 8.8, 8.0, 7.2, 6.6, 5.9, 5.2], "at_200_°C_where_the_cycles_give_no_growth": {"left_on_each_nm2": {"CO*": 7.7, "O*": 2.0}, "most_limiting_step": "CO* → CO(g), in the dose and purge of Rh(acac)3. Its barrier on the bare face is 2.10 eV. Made ten times faster both ways, it raises the growth a few cycles later from 0.073 to 0.22, the most of 34 tried that pile up no residue. Over the last 20 of 200 more cycles the mean growth is 0.22 with that haste, and 0.073 without."}}, "r²SCAN+rVV10": {"outcomes": {"50 to 175 °C": "no growth of Rh, with solid C favoured", "200 °C": "no growth of Rh", "225 to 650 °C": "self-limited growth"}, "°C": [100, 150, 200, 250, 300, 350, 400], "Rh in a cycle": [0, 0.092, 0.11, 0.27, 0.87, 0.85, 0.79], "Rh from the precursor alone, with no sink for its carbon": [0, 0.0091, 0, 0, 0, 0, 0], "Rh from the precursor alone, if its residues can form solids, and its carbon graphite, with no barrier": [0, 0.02, 0.038, 0.66, 7.9, 73, 460], "C left in broken ligands by its first dose": [8.3, 8.5, 11, 7.8, 7.9, 7.7, 7.3], "at_200_°C_where_the_cycles_give_no_growth": {"left_on_each_nm2": {"CO*": 8.1, "O*": 2.8, "CH*": 0.36}}}, "optB88-vdW": {"outcomes": {"50 to 125 °C": "no growth of Rh, with solid C favoured", "150 to 175 °C": "no growth of Rh", "200 to 650 °C": "self-limited growth"}, "°C": [100, 150, 200, 250, 300, 350, 400], "Rh in a cycle": [0.03, 0.027, 0.17, 0.79, 0.7, 0.68, 0.51], "Rh from the precursor alone, with no sink for its carbon": [0.005, 0, 0, 0, 0, 0, 0], "Rh from the precursor alone, if its residues can form solids, and its carbon graphite, with no barrier": [0.0052, 0.014, 0.28, 5.0, 55, 430, 2500], "C left in broken ligands by its first dose": [8.8, 9.8, 8.0, 7.5, 7.0, 6.2, 5.3], "at_175_°C_where_the_cycles_give_no_growth": {"left_on_each_nm2": {"CO*": 7.8, "O*": 2.9}, "most_limiting_step": "CO* → CO(g), in the dose and purge of Rh(acac)3. Its barrier on the bare face is 2.00 eV. Made ten times faster both ways, it raises the growth a few cycles later from 0.068 to 0.2, the most of 35 tried that pile up no residue. Over the last 20 of 200 more cycles the mean growth is 0.2 with that haste, and 0.068 without."}}, "RPBE": {"outcomes": {"50 to 300 °C": "no growth of Rh, with solid RhO2 favoured", "325 to 350 °C": "no growth of Rh", "375 to 650 °C": "etching"}, "°C": [100, 150, 200, 250, 300, 350, 400], "Rh in a cycle": [0, 0, 0, 0, 0, -0.074, -1.5], "Rh from the precursor alone, with no sink for its carbon": [0, 0, 0, 0, 0, 0, 0], "Rh from the precursor alone, if its residues can form solids, and its carbon graphite, with no barrier": [0, 0, 0, 0, 0, 0, 0], "C left in broken ligands by its first dose": [0, 0, 0, 0, 0, 0, 0], "at_350_°C_where_the_cycles_give_no_growth": {"left_on_each_nm2": {"O*": 8.0}}}, "rev-vdW-DF2, if every adsorbate crowds every other": {"50 to 125 °C": "no growth of Rh, with solid C favoured", "150 to 175 °C": "no growth of Rh, with solid RhO2 favoured", "200 °C": "no growth of Rh, with solid C favoured", "225 to 400 °C": "no growth of Rh, with solid RhO2 favoured", "425 °C": "no growth of Rh", "450 to 650 °C": "self-limited growth"}}, "one_simulated_cycle": {"about": "Cycle 3 of rev-vdW-DF2's simulation at 325 °C, on each nm². Only the largest amounts are given.", "doses": [{"dose": "Rh(acac)3", "gases_given_off_less_taken_up": {"H2(g)": 6.2, "CO(g)": 5.3, "Rh(acac)3(g)": -0.61}, "left_after_its_purge": {"C*": 3.8, "C2*": 0.59, "CH*": 0.34, "CHC*": 0.11}}, {"dose": "O2", "gases_given_off_less_taken_up": {"O2(g)": -12, "CO2(g)": 5.5, "H2O(g)": 0.21, "H2(g)": 0.0078}, "left_after_its_purge": {"O*": 14}}, {"dose": "CH3OH", "gases_given_off_less_taken_up": {"H2(g)": 410, "CH3OH(g)": -210, "CO(g)": 200, "CO2(g)": 7.8, "H2O(g)": 5.7, "HCHO(g)": 0.13}, "left_after_its_purge": {"CO*": 1.6}}]}, "simulated_window_up_to_400_°C": {"rev-vdW-DF2": "225 to 400 °C", "r²SCAN+rVV10": "225 to 400 °C", "optB88-vdW": "200 to 400 °C", "RPBE": "none", "agreement": "The functionals disagree on whether there is one.", "rev-vdW-DF2, if every adsorbate crowds every other": "none", "rev-vdW-DF2, if the steps whose tops weren't found have no barrier": "225 to 400 °C", "what the precursor's own deposition leaves of each window if its carbon can also become graphite with no barrier": {"rev-vdW-DF2": "none", "r²SCAN+rVV10": "none", "optB88-vdW": "none"}, "caveat": "Within rev-vdW-DF2's window, a long dose of the precursor by itself favours solid C. It might go on decomposing on that solid, which the model can't show, so a real window may end far lower.", "solids_within_a_cycle": "At 325 °C rev-vdW-DF2 favours solid C after Rh(acac)3, by 0.90 eV an atom; and RhO2 after O2, by 0.40 eV an atom; and C after CH3OH, by 0.22 eV an atom. The model keeps such atoms on top, for another dose to remove, so a real film may be less pure, or that solid."}}